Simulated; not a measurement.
{"formula": "Co2N", "space_group": "Pbcn", "property": "plasma frequency and Fermi velocity", "method": {"name": "r²SCAN", "program": "The DFT code and BoltzTraP2 26.3.1", "known_error": "In our tests on 28 metals, its plasma frequencies missed the measured ones by 13% in the median and were mostly too high, most of all in the magnets Fe and FeSn, at 1.7 and 2.6 times the measured."}, "notes": ["BoltzTraP2 interpolated the bands from 3564 irreducible k-points. The sums over the Fermi surface are at 300 K, without spin–orbit coupling. The plasma frequency is Drude's, unscreened. All electrons are taken to have one mean free path λ, which isn't calculated. Correlations that make electrons heavier are left out.", "These are the figures of the magnetic order that is given, and can change much with that order.", "The remaining notes are on the crystal's structure and ground state.", "r²SCAN can give a metal moments that are too large, or that the real one lacks, and can choose the wrong order.", "r²SCAN puts the magnetic metals Cr, Fe and Co too low in energy beside many of their compounds, so this crystal's energy above the hull may be too high."], "caution": "The crystal's structure or ground state is in some doubt; see the notes after the results.", "values": {"plasma_frequency_eV": 2.08, "rms_fermi_velocity_1e5_m_per_s": 1.42, "resistivity_times_mean_free_path_1e-16_ohm_m2": 17.3, "lowest_plasma_frequency_eV": 1.83, "highest_plasma_frequency_eV": 2.28, "resistivity_times_mean_free_path_along_best_axis_1e-16_ohm_m2": 14.8, "resistivity_times_mean_free_path_along_worst_axis_1e-16_ohm_m2": 22.5}, "structure": {"cell": {"a": 4.224, "b": 5.346, "c": 4.86}, "sites": [["Co", "8d", 0.2449, 0.1173, 0.0815], ["N", "4c", 0, 0.8589, 0.25]], "relaxed_in": "r²SCAN", "starting_structure": "a guess, made by putting other elements into another crystal's structure, and relaxing or resizing it with learned potentials"}, "ground_state": {"method": "r²SCAN", "program": "dft", "energy_above_hull_meV_per_atom": 204, "magnetic_order": "antiferromagnetic"}, "notes_on_the_results": {"notes": ["The plasma frequency is 2.28 eV along a, 2.10 along b and 1.83 along c, with a root mean square of 2.08. On their own k-mesh, these sums have 0.75 states per eV and atom at the Fermi level.", "The resistivity times λ is 14.8 × 10⁻¹⁶ Ω m² along a, 16.2 along b and 22.5 along c, with a harmonic mean of 17.3.", "The remaining notes are on the crystal's structure and ground state.", "Another structure of this formula, a measured one (COD 1528414) in space group Pnnm, lies 7 meV per atom below the crystal."]}, "run_times": {"this_property": ["r²SCAN single point with band energies, 14 runs (12 atoms, 800 k-points, spin-polarised): from 14 s (bands at 194 k-points) to 57 s (bands at 594 k-points) on 16 vCPUs, summing to 8.8 min.", "BoltzTraP2, band interpolation and Boltzmann transport, 3 runs (12 atoms, 14 bands): from 5 s (194 irreducible k-points) to 11 s (1,335 irreducible k-points) on 4 vCPUs (AMD EPYC), summing to 22 s.", "BoltzTraP2, band interpolation and Boltzmann transport (12 atoms, 14 bands, 3,564 irreducible k-points): 32 s on 32 vCPUs (AMD EPYC).", "Together these used 2.7 vCPU-hours."]}}